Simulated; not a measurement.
{"formula": "CoPdSb2", "space_group": "P-3m1", "property": "surface energy and work function", "of": {"face": "(1 0 -1 1)", "termination": "half a plane of Co, with Sb at 1.31 Å beneath it as cut"}, "method": {"name": "r²SCAN on a slab", "program": "dft", "known_error": "In our r²SCAN tests on four faces of Fe and Ni, work functions were 0.25 to 1.0 eV too low, and Fe's mean surface energy matched measurement; other magnets' are untested."}, "notes": ["The slab was started in the crystal's magnetic order, and no other was tried at the face.", "The surface stress is rough: in our test on one face of a metal, it went from 0.8 to 1.9 N/m with the mesh and the thickness.", "The moments are sizes, for each element's outermost atoms, however deep those lie. Each is within a sphere whose radius is about 0.4 of its atom's shortest bond, so a change in that bond at the face changes the value by that alone.", "The cut leaves half of one plane on each side, and a face that ends in a whole plane can have very different values.", "The cut breaks 11.8 Co–Sb (2.58 Å), 7.9 Pd–Sb (2.76 Å) and 3.9 Co–Pd (2.70 Å) bonds per nm², for the two new faces together.", "The slab is bare and stoichiometric. A learned potential (PET-OMat) chose its cut and starting positions, from which r²SCAN relaxed it. A reconstruction may have been missed, and no other thickness was tried.", "The values leave out spin–orbit coupling.", "The remaining notes are on the crystal's structure and ground state.", "r²SCAN puts the magnetic metals Cr, Fe and Co too low in energy beside many of their compounds, so one that has been made can seem unstable, most of all where that element is among its competing phases."], "caution": "Some of these results are doubtful; see the notes after them.", "structure": {"cell": {"a": 3.979, "c": 5.405}, "sites": [["Co", "1a", 0, 0, 0], ["Pd", "1b", 0, 0, 0.5], ["Sb", "2d", "1/3", "2/3", 0.217]], "relaxed_in": "r²SCAN", "starting_structure": "a calculated one, made by putting other elements into a structure from the Materials Project or the Crystallography Open Database and relaxing it with the learned potential PET-OMat", "slab": {"atoms": 32, "thickness_A": 11.6, "surface_cell": {"a": 6.72, "b": 7.95, "gamma": 107.4}}}, "values": {"surface_energy_J_per_m2": 1.0, "work_function_eV": 4.27, "tensile_surface_stress_averaged_over_directions_N_per_m": 0.2, "outer_atoms_move_out_from_slab_middle_A": {"Co": -0.25}, "moment_within_spheres_of_topmost_atoms_μB": {"Co": 1.83}, "their_moment_within_spheres_in_the_crystal_μB": {"Co": 0.58}}, "ground_state": {"method": "r²SCAN", "program": "dft", "energy_above_hull_meV_per_atom": 42, "magnetic_order": "antiferromagnetic"}, "notes_on_the_results": {"notes": ["The final run, on a finer mesh than the relaxation's, leaves forces of up to 0.16 eV/Å, so the moves are rough.", "Another cut of this face gives 1.04 J/m², as the mean of its two sides.", "The remaining notes are on the crystal's structure and ground state.", "DFT often gives a metal weak moments that the real one lacks, so this one's may not be real.", "In its magnetic order, a distortion strains the crystal by up to 0.3%, which is averaged out in the structure that is given."]}, "run_times": {"this_property": ["The learned potential PET-OMat, first guess at the structure, which DFT may not use (8 atoms): 8 s on 4 vCPUs (Intel Xeon).", "The learned potential PET-OMat, screening and relaxations of candidate slabs, 3 runs (at most 96 atoms): from 24 s (1 face) to 2.0 min (12 faces) on 16 vCPUs, summing to 4.1 min.", "r²SCAN relaxation in a fixed cell, 5 runs (spin-polarised, cell with vacuum): from 53 s (16 atoms, 60 k-points, 6 steps) to 6.8 min (32 atoms, 30 k-points, 5 steps) on 16 vCPUs, summing to 15 min.", "r²SCAN single point, 8 runs (spin-polarised): from 60 s (8 atoms, 1,344 k-points) to 5.0 min (32 atoms, 63 k-points, cell with vacuum) on 16 vCPUs, summing to 18 min.", "Together these used 9.9 vCPU-hours.", "These runs were for 5 cuts of its faces together."]}}